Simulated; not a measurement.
{"formula": "RhSe2", "space_group": "Pnma", "property": "Bader charges", "method": {"name": "r²SCAN, with Bader's analysis of the density", "program": "our DFT code", "known_error": "In our tests on over 100 crystals, our DFT code's and VASP's mean charges of an element differed by 0.01 e in the median, and by about 0.3 e at most, in perchlorates, where our DFT code's match a calculation with all the electrons."}, "notes": ["Sites are numbered by element in the order of the structure's list, and are given only where an element's atoms differ by 0.05 e or more.", "A Bader charge is not an oxidation state: in a salt it's usually smaller, and in an alloy it also counts how the atoms share the space.", "Our own script averages the atoms' charges, and gives any maximum of the density on a bond between two like atoms of a non-metal or metalloid to those atoms.", "Electrons between the atoms, as in an electride, count as an atom's unless the density has a maximum there."], "values": {"mean_charges_e": {"Rh": 0.3, "Se": -0.15}, "charges_of_unlike_sites_e": {"Se1": -0.23, "Se2": -0.1, "Se3": -0.11, "Se4": -0.17}, "mean_basin_volumes_Å3": {"Rh": 15.6, "Se": 21.7}}, "structure": {"cell": {"a": 21.113, "b": 3.729, "c": 5.994}, "sites": [["Rh", "4c", 0.0756, 0.25, 0.0743], ["Rh", "4c", 0.3052, 0.25, 0.0556], ["Se", "4c", 0.1215, 0.25, 0.4525], ["Se", "4c", 0.2634, 0.25, 0.6788], ["Se", "4c", 0.3597, 0.25, 0.4298], ["Se", "4c", 0.4926, 0.25, 0.7236]], "relaxed_in": "r²SCAN", "starting_structure": "a calculated one from the Materials Project"}, "ground_state": {"method": "r²SCAN", "program": "our DFT code", "energy_above_hull_meV_per_atom": 0, "magnetic_order": "none"}, "run_times": {"this_property": ["Our DFT code, r²SCAN single point with Bader charges (24 atoms, 196 k-points): 42 s on 16 vCPUs (AMD EPYC)."]}}